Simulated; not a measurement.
{"material": "amorphous SiO₂/largely crystalline HfO₂ with an oxide layer of 75% P and 25% Pa", "family": "dipole layers between amorphous silica and largely crystalline hafnia", "design": {"dopant": "P", "codopant": "Pa", "share": 25}, "added_cations_1e14_per_cm2": {"P": 5.44, "Pa": 1.81}, "method": "Learned potentials made this structure. NEP89 quenched the two films, and PET-MAD relaxed them, and then, with every mass set to 25 u, melted the middle of the stack at 5000 K, held it at 3200 K for 4.5 ps, cooled it to 1400 K in 9 ps and then to 100 K, and relaxed it. r²SCAN at 500 eV (PAW, Γ point, dipole correction) then relaxed it for up to 12 steps, towards 0.12 eV/Å. Atoms tagged 0 stayed where the potentials put them, and those tagged 2 moved as one body. The undoped stacks' and crystalline oxides' values were calculated beforehand in the DFT code, with the same PAW files. A threshold shift is the vacuum step of a blank, which is the same stack with a layer of HfO₂, less this stack's. In trials with P alone, no chain of bonds joined the silica to the hafnia in 3 of 16 cells. The shift of such a cell is that of two separate faces with the oxide between them, and not of a bonded gate stack.", "check_against_measurements": "This method missed its check: for six elements, differences between mean shifts were 0.32 V off, where 0.25 was allowed and predicting no change gives 0.44. That supports a large change's direction, and not its size. The other quantities are unchecked. No measured shift was compared for P. No measured shift was compared for Pa.", "limits": "There is no silicon channel, gate metal or fixed charge, and the layer was put at the interface by hand. The potentials have no explicit long-range electrostatics. PET-MAD's energies favour large dipoles more than r²SCAN's do, so it probably exaggerates differences between layers. The slab's free faces can set its gap. The melt's height is fixed by an assumed volume for each oxide, which the added thickness mostly repeats.", "note": "This is one small glass. Its step scatters from glass to glass by 0.6 to 1.2 V, depending on the layer, so only the mean of many is a prediction. A state's shares are as the DFT code divides it among the atoms, and another division would give other shares.", "zero_of_the_shifts": "The blank only adds HfO₂ to HfO₂, which should shift nothing, yet its vacuum step lies 0.26 ± 0.05 V from that of the stack with no layer, for an unknown cause. So the zero of these shifts is unsure by about that much, and those from the blank were mostly more negative than the measured ones.", "threshold_shift_of_all_cells_V": {"mean": -0.594, "standard_error": 0.094, "cells": 126, "mean_from_the_stack_with_no_layer": -0.326}, "r2SCAN": {"vacuum_step_hafnia_less_silica_eV": -0.79, "slab_gap_eV": 2.227, "highest_filled_state_shares": {"Si": 0.0, "O": 0.96, "Hf": 0.04, "P": 0.0, "Pa": 0.0}, "lowest_empty_state_shares": {"Si": 0.0, "O": 0.09, "Hf": 0.0, "P": 0.0, "Pa": 0.9}, "threshold_shift_V": -1.127, "largest_force_left_eV_per_angstrom": 0.08, "dopants": {"P": {"effective_coordination_number": 3.92, "oxygen_bond_angstrom": 1.532, "share_of_its_oxygens_on_Si": 0.18, "share_of_its_oxygens_on_Hf": 0.55}, "Pa": {"effective_coordination_number": 4.99, "oxygen_bond_angstrom": 2.141, "share_of_its_oxygens_on_Si": 0.45, "share_of_its_oxygens_on_Hf": 0.27}}, "Si_O_Si_bridges": 42, "oxygens_on_one_Si": 12, "O_O_bonds": 0}, "structure_from_the_learned_potentials": {"cell_angstrom": [10.5, 10.5, 30.0], "elements": "Si Si O O Si O Si O O O O O Si O O O Si O O O O Si O O Si O O O O O Si O O O O O O Si O O Si O O O Si O O O O O O Si O Si O O O Si O Si Si O Si Si Si Si Si O Si O Si O O O O Hf O Hf O O Hf O O Hf Hf Hf O Hf Hf O Hf O O O O O O O O Hf Hf O O O Hf Hf O Hf O O O O O Hf O O Hf Hf O O O Hf O O O O O Hf O O O Hf Hf O O O O Hf Hf Hf O O O O O O P O O O O O O P Pa O O O O O O O Pa O P P O P O O O P", "tags": "1110110010101001010011110011100110001110111001110010000001111010000001102221222211111211211112222121222122122211211222111121112111222122112121211111111111111111111111111111", "positions_angstrom": [[1.377, 8.618, 11.535], [8.516, 2.626, 10.6], [8.227, 3.726, 14.377], [8.092, 8.083, 7.671], [0.021, 2.056, 8.793], [8.212, 1.161, 14.535], [3.524, 4.917, 7.696], [3.116, 3.634, 6.752], [0.755, 7.138, 11.803], [4.098, 6.416, 5.204], [3.731, 3.074, 11.216], [0.769, 2.7, 5.775], [5.088, 7.28, 14.124], [2.774, 8.664, 6.174], [2.64, 6.227, 7.337], [7.813, 1.693, 9.479], [5.498, 5.743, 5.836], [10.09, 2.786, 10.188], [1.29, 6.825, 5.248], [4.812, 10.078, 5.768], [4.784, 8.307, 10.061], [3.127, 4.545, 10.807], [2.215, 8.839, 12.878], [3.787, 0.332, 10.656], [6.309, 0.128, 5.962], [5.06, 5.32, 7.343], [5.276, 7.73, 12.568], [1.566, 4.754, 11.348], [3.176, 4.552, 9.201], [6.863, 2.955, 7.406], [2.055, 2.389, 6.731], [5.257, 2.009, 9.318], [6.591, 7.331, 14.789], [10.346, 6.828, 7.59], [1.585, 2.335, 8.289], [8.13, 5.674, 8.684], [8.857, 5.843, 15.384], [9.618, 9.729, 10.107], [9.534, 8.156, 9.626], [6.619, 6.899, 5.78], [7.808, 2.456, 15.404], [10.155, 0.425, 9.032], [6.653, 6.422, 10.746], [3.594, 10.123, 8.203], [2.75, 7.057, 5.943], [7.546, 3.931, 10.667], [4.063, 5.851, 11.196], [2.277, 8.722, 10.177], [6.418, 1.572, 5.203], [9.166, 7.465, 5.348], [0.203, 9.712, 11.329], [3.431, 10.082, 6.597], [10.021, 4.987, 5.838], [7.791, 7.989, 6.063], [2.642, 0.963, 6.233], [6.151, 4.342, 5.229], [6.517, 0.387, 7.547], [5.168, 7.063, 11.082], [8.201, 10.012, 10.88], [3.643, 9.492, 9.738], [4.612, 1.743, 10.8], [9.66, 3.036, 7.758], [7.871, 5.444, 10.286], [9.029, 7.041, 8.51], [10.364, 6.546, 5.978], [6.956, 3.012, 5.772], [6.589, 1.735, 8.433], [8.534, 3.008, 5.376], [9.867, 3.431, 6.184], [8.57, 1.993, 12.064], [0.237, 5.636, 11.745], [7.341, 9.453, 5.51], [6.066, 7.453, 24.791], [8.458, 9.202, 22.784], [3.258, 0.452, 24.738], [8.584, 1.552, 18.54], [5.737, 2.203, 22.98], [9.875, 0.449, 23.269], [6.065, 0.453, 24.791], [3.209, 9.204, 22.781], [9.687, 5.81, 19.938], [2.214, 1.213, 20.154], [3.012, 8.82, 19.078], [3.946, 2.106, 20.25], [0.302, 3.493, 17.124], [7.21, 9.202, 24.368], [10.151, 5.282, 17.877], [0.768, 2.344, 20.736], [4.624, 7.453, 23.264], [10.359, 2.498, 18.892], [7.501, 8.934, 18.197], [1.431, 10.384, 17.94], [7.778, 5.059, 19.923], [5.737, 5.702, 22.979], [3.208, 2.204, 22.782], [0.816, 0.45, 24.794], [3.208, 5.706, 22.782], [1.084, 7.942, 17.668], [8.506, 3.954, 24.743], [2.978, 5.718, 20.626], [1.961, 5.7, 24.369], [6.065, 3.954, 24.793], [0.486, 9.201, 22.981], [7.325, 2.193, 19.852], [7.211, 5.702, 24.369], [1.961, 2.2, 24.369], [9.897, 3.982, 21.123], [7.21, 2.202, 24.369], [0.816, 3.951, 24.797], [3.256, 3.953, 24.737], [1.209, 6.153, 20.161], [4.694, 0.389, 21.163], [8.458, 2.204, 22.785], [4.857, 9.169, 20.037], [3.767, 5.519, 18.745], [3.258, 7.453, 24.74], [9.874, 7.45, 23.269], [4.625, 3.954, 23.265], [0.659, 9.049, 19.91], [9.913, 0.653, 21.168], [5.155, 3.773, 21.095], [9.882, 7.027, 16.772], [0.486, 5.701, 22.982], [5.528, 8.92, 18.008], [4.673, 0.709, 18.779], [9.537, 7.394, 21.184], [0.485, 2.201, 22.984], [7.208, 3.686, 21.074], [6.248, 2.309, 15.82], [2.426, 3.703, 20.621], [0.818, 7.45, 24.794], [1.962, 9.199, 24.368], [9.874, 3.95, 23.27], [8.852, 7.439, 18.575], [8.507, 7.453, 24.744], [8.507, 0.451, 24.742], [4.374, 7.425, 21.004], [9.206, 9.29, 20.669], [4.625, 0.454, 23.266], [2.052, 8.118, 14.688], [5.736, 9.204, 22.978], [7.254, 0.412, 17.438], [8.458, 5.705, 22.784], [7.069, 9.099, 20.162], [9.967, 5.152, 13.144], [4.723, 5.684, 14.168], [3.522, 4.982, 14.928], [2.173, 3.996, 17.502], [9.418, 5.674, 10.795], [8.711, 2.69, 16.786], [0.742, 1.612, 16.367], [8.22, 8.907, 13.694], [3.15, 0.985, 16.404], [9.409, 4.732, 14.526], [7.463, 0.342, 12.696], [5.748, 1.396, 11.921], [1.533, 9.902, 15.481], [4.35, 3.122, 18.315], [0.082, 4.052, 15.213], [0.249, 7.56, 15.127], [9.081, 10.153, 18.811], [4.235, 4.828, 16.411], [5.248, 0.619, 16.84], [4.076, 8.182, 14.948], [7.382, 8.658, 14.936], [3.638, 4.355, 17.78], [6.352, 9.787, 15.085], [1.712, 0.476, 16.51], [8.247, 8.451, 16.215], [2.437, 6.051, 15.058], [3.159, 3.676, 14.392], [1.553, 8.963, 18.712]]}, "structure_after_r2SCAN": {"cell_angstrom": [10.5, 10.5, 30.0], "elements": "Si Si O O Si O Si O O O O O Si O O O Si O O O O Si O O Si O O O O O Si O O O O O O Si O O Si O O O Si O O O O O O Si O Si O O O Si O Si Si O Si Si Si Si Si O Si O Si O O O O Hf O Hf O O Hf O O Hf Hf Hf O Hf Hf O Hf O O O O O O O O Hf Hf O O O Hf Hf O Hf O O O O O Hf O O Hf Hf O O O Hf O O O O O Hf O O O Hf Hf O O O O Hf Hf Hf O O O O O O P O O O O O O P Pa O O O O O O O Pa O P P O P O O O P", "tags": "1110110010101001010011110011100110001110111001110010000001111010000001102221222211111211211112222121222122122211211222111121112111222122112121211111111111111111111111111111", "positions_angstrom": [[1.503, 8.592, 11.474], [8.517, 2.63, 10.553], [8.585, 3.793, 14.406], [8.092, 8.083, 7.671], [0.029, 2.045, 8.779], [8.605, 1.211, 14.478], [3.524, 4.917, 7.696], [3.116, 3.634, 6.752], [0.83, 7.143, 11.662], [4.098, 6.416, 5.204], [3.833, 3.072, 11.243], [0.769, 2.7, 5.775], [5.43, 7.313, 14.071], [2.774, 8.664, 6.174], [2.64, 6.227, 7.337], [7.833, 1.66, 9.46], [5.498, 5.743, 5.836], [10.096, 2.767, 10.175], [1.29, 6.825, 5.248], [4.812, 10.078, 5.768], [4.875, 8.31, 10.025], [3.231, 4.543, 10.819], [2.412, 8.758, 12.784], [3.848, 0.311, 10.669], [6.309, 0.128, 5.962], [5.06, 5.32, 7.343], [5.474, 7.785, 12.518], [1.669, 4.738, 11.35], [3.245, 4.548, 9.212], [6.863, 2.955, 7.406], [2.055, 2.389, 6.731], [5.284, 2.002, 9.342], [6.956, 7.369, 14.695], [10.346, 6.828, 7.59], [1.585, 2.335, 8.289], [8.13, 5.674, 8.684], [9.212, 5.895, 15.478], [9.707, 9.721, 10.117], [9.526, 8.156, 9.636], [6.619, 6.899, 5.78], [8.242, 2.493, 15.394], [10.188, 0.413, 9.015], [6.738, 6.43, 10.739], [3.594, 10.123, 8.203], [2.75, 7.057, 5.943], [7.538, 3.92, 10.601], [4.155, 5.869, 11.203], [2.368, 8.684, 10.103], [6.418, 1.572, 5.203], [9.166, 7.465, 5.348], [0.35, 9.711, 11.282], [3.431, 10.082, 6.597], [10.021, 4.987, 5.838], [7.791, 7.989, 6.063], [2.642, 0.963, 6.233], [6.151, 4.342, 5.229], [6.517, 0.387, 7.547], [5.263, 7.079, 11.058], [8.351, 10.077, 10.97], [3.718, 9.488, 9.721], [4.683, 1.716, 10.84], [9.66, 3.036, 7.758], [7.924, 5.43, 10.285], [9.029, 7.041, 8.51], [10.364, 6.546, 5.978], [6.956, 3.012, 5.772], [6.589, 1.735, 8.433], [8.534, 3.008, 5.376], [9.867, 3.431, 6.184], [8.562, 2.081, 12.056], [0.342, 5.639, 11.698], [7.341, 9.453, 5.51], [6.723, 7.661, 24.738], [9.116, 9.41, 22.731], [3.916, 0.66, 24.685], [9.098, 1.674, 18.501], [6.394, 2.41, 22.927], [10.532, 0.657, 23.216], [6.723, 0.661, 24.738], [3.866, 9.411, 22.728], [10.291, 5.969, 19.944], [2.805, 1.391, 20.104], [3.565, 8.954, 18.983], [4.524, 2.302, 20.223], [0.818, 3.587, 17.067], [7.867, 9.41, 24.315], [10.695, 5.377, 17.865], [1.339, 2.502, 20.665], [5.281, 7.66, 23.211], [10.883, 2.61, 18.826], [8.037, 9.075, 18.181], [1.957, 10.491, 17.842], [8.379, 5.209, 19.915], [6.394, 5.91, 22.926], [3.865, 2.411, 22.729], [1.474, 0.657, 24.741], [3.865, 5.914, 22.729], [1.616, 8.043, 17.592], [9.164, 4.161, 24.69], [3.571, 5.89, 20.583], [2.619, 5.907, 24.316], [6.723, 4.161, 24.74], [1.144, 9.409, 22.928], [7.901, 2.35, 19.842], [7.868, 5.91, 24.316], [2.619, 2.408, 24.316], [10.545, 4.172, 21.066], [7.868, 2.409, 24.316], [1.473, 4.158, 24.744], [3.914, 4.16, 24.684], [1.809, 6.338, 20.116], [5.314, 0.599, 21.118], [9.115, 2.411, 22.732], [5.4, 9.367, 20.01], [4.273, 5.683, 18.664], [3.915, 7.661, 24.687], [10.531, 7.658, 23.216], [5.282, 4.161, 23.212], [1.224, 9.199, 19.827], [10.537, 0.83, 21.107], [5.756, 3.968, 21.046], [10.349, 7.088, 16.787], [1.143, 5.908, 22.929], [6.055, 9.091, 17.942], [5.192, 0.863, 18.747], [10.15, 7.583, 21.138], [1.143, 2.408, 22.931], [7.804, 3.841, 21.062], [6.684, 2.332, 15.8], [3.018, 3.886, 20.582], [1.475, 7.658, 24.741], [2.62, 9.407, 24.315], [10.531, 4.158, 23.217], [9.409, 7.601, 18.555], [9.164, 7.66, 24.691], [9.164, 0.659, 24.689], [4.979, 7.619, 20.944], [9.808, 9.465, 20.623], [5.283, 0.662, 23.213], [2.415, 8.148, 14.636], [6.394, 9.411, 22.925], [7.742, 0.533, 17.424], [9.115, 5.912, 22.731], [7.598, 9.266, 20.118], [10.169, 5.279, 13.163], [5.116, 5.709, 14.081], [3.937, 5.018, 14.879], [2.675, 4.093, 17.475], [9.476, 5.6, 10.804], [9.194, 2.738, 16.729], [1.27, 1.727, 16.272], [8.561, 8.97, 13.623], [3.667, 1.026, 16.301], [9.746, 4.819, 14.566], [7.633, 0.407, 12.758], [5.843, 1.329, 11.933], [1.988, 9.987, 15.377], [4.881, 3.285, 18.28], [0.475, 4.162, 15.17], [0.624, 7.613, 15.093], [9.623, 10.291, 18.758], [4.693, 4.951, 16.343], [5.725, 0.634, 16.833], [4.448, 8.216, 14.928], [7.77, 8.674, 14.88], [4.136, 4.491, 17.736], [6.748, 9.831, 15.026], [2.212, 0.564, 16.4], [8.616, 8.488, 16.159], [2.833, 6.074, 14.972], [3.589, 3.687, 14.401], [2.103, 9.078, 18.622]]}, "run_times": ["melt and quench of 2 cells with the learned potential PET-MAD, 64 runs (172 atoms): 2,131 to 17,304 s each on 4 vCPUs (AMD EPYC, Intel Xeon).", "r²SCAN relaxation, 128 runs (172 atoms): 285 to 2,963 s each on 16 vCPUs (AMD EPYC, Intel Xeon).", "HSE06 single point, 4 runs (172 atoms): 396 to 627 s each on 16 vCPUs (AMD EPYC)."]}